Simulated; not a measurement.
{"formula": "Ir3Ga", "space_group": "Imm2", "property": "plasma frequency and Fermi velocity", "method": {"name": "r²SCAN", "program": "The DFT code and BoltzTraP2 26.3.1", "known_error": "In our tests on 28 metals, its plasma frequencies missed the measured ones by 13% in the median and were mostly too high, most of all in the magnets Fe and FeSn, at 1.7 and 2.6 times the measured."}, "notes": ["BoltzTraP2 interpolated the bands from 1513 irreducible k-points. The sums over the Fermi surface are at 300 K, without spin–orbit coupling. The plasma frequency is Drude's, unscreened. All electrons are taken to have one mean free path λ, which isn't calculated. Correlations that make electrons heavier are left out."], "structure": {"cell": {"a": 2.748, "b": 8.701, "c": 4.74}, "sites": [["Ir", "2a", 0, 0, 0], ["Ir", "4d", 0, 0.2466, 0.3381], ["Ga", "2b", 0, 0.5, 0.0022]], "relaxed_in": "r²SCAN", "starting_structure": "a calculated one from the Alexandria database"}, "values": {"plasma_frequency_eV": 5.14, "rms_fermi_velocity_1e5_m_per_s": 4.24, "resistivity_times_mean_free_path_1e-16_ohm_m2": 9.23, "lowest_plasma_frequency_eV": 3.22, "highest_plasma_frequency_eV": 6.63, "resistivity_times_mean_free_path_along_best_axis_1e-16_ohm_m2": 6.16, "resistivity_times_mean_free_path_along_worst_axis_1e-16_ohm_m2": 15.2}, "ground_state": {"method": "r²SCAN", "program": "dft", "energy_above_hull_meV_per_atom": 71, "magnetic_order": "none"}, "notes_on_the_results": {"notes": ["The plasma frequency is 6.63 eV along a, 5.00 along c and 3.22 along b, with a root mean square of 5.14. On their own k-mesh, these sums have 0.80 states per eV and atom at the Fermi level.", "The resistivity times λ is 6.16 × 10⁻¹⁶ Ω m² along a, 10.4 along c and 15.2 along b, with a harmonic mean of 9.23.", "The remaining notes are on the crystal's structure and ground state.", "Started from a learned potential's guess instead, DFT relaxes the crystal into another form, with space group Imm2 and 14.31 Å³ per atom, which is 4 meV per atom lower."]}, "run_times": {"this_property": ["r²SCAN single point with band energies, 4 runs (4 atoms, 784 k-points): from 24 s (bands at 320 k-points) to 48 s (bands at 560 k-points) on 4 vCPUs (Intel Xeon), summing to 2.2 min.", "r²SCAN single point with band energies (4 atoms, 784 k-points, bands at 1,513 k-points): 32 s on 16 vCPUs (Intel Xeon).", "BoltzTraP2, band interpolation and Boltzmann transport, 3 runs (4 atoms, 6 bands): from 7 s (560 irreducible k-points) to 12 s (1,513 irreducible k-points) on 4 vCPUs (AMD EPYC), summing to 27 s.", "Together these used 19 vCPU-minutes."]}}